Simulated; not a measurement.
{"formula": "Sr2GaTcO6", "space_group": "Fm-3m", "property": "plasma frequency and Fermi velocity", "method": {"name": "r²SCAN", "program": "The DFT code and BoltzTraP2 26.3.1", "known_error": "In our tests on 28 metals, its plasma frequencies missed the measured ones by 13% in the median and were mostly too high, most of all in the magnets Fe and FeSn, at 1.7 and 2.6 times the measured."}, "notes": ["BoltzTraP2 interpolated the bands from 165 irreducible k-points. The sums over the Fermi surface are at 300 K, without spin–orbit coupling. The plasma frequency is Drude's, unscreened. All electrons are taken to have one mean free path λ, which isn't calculated. Correlations that make electrons heavier are left out.", "These are the figures of the magnetic order that is given, and can change much with that order.", "The remaining notes are on the crystal's structure and ground state.", "Without a U, r²SCAN can turn an insulating oxide or halide with moments into a metal.", "r²SCAN can give a metal moments that are too large, or that the real one lacks, and can choose the wrong order."], "caution": "The crystal's structure or ground state is in some doubt; see the notes after the results.", "values": {"plasma_frequency_eV": 2.08, "rms_fermi_velocity_1e5_m_per_s": 2.6, "resistivity_times_mean_free_path_1e-16_ohm_m2": 29.7, "spin_polarisation_of_current_percent": 100}, "structure": {"cell": {"a": 7.816}, "sites": [["Sr", "8c", 0.25, 0.25, 0.25], ["Ga", "4a", 0, 0, 0], ["Tc", "4b", 0.5, 0.5, 0.5], ["O", "24e", 0.2506, 0, 0]], "relaxed_in": "r²SCAN", "starting_structure": "a calculated one from the Alexandria database"}, "ground_state": {"method": "r²SCAN", "program": "dft", "energy_above_hull_meV_per_atom": 10, "magnetic_order": "ferromagnetic"}, "notes_on_the_results": {"notes": ["The mean plasma frequency is 2.08 eV for the majority spin and 0.00 eV for the minority spin, which add in squares. In these sums the two spins have 0.29 and 0.00 states per eV and atom. With one relaxation time, the current's spin polarisation is 100%, in favour of the majority spin.", "The remaining notes are on the crystal's structure and ground state.", "The Tc ions lie on a symmetry axis and, by a rough count from the net moment, may have their d level partly filled. Uniform strains that split it led to no clearly lower state, but no run started from a Jahn–Teller distortion that alternates from ion to ion. So r²SCAN could have missed a gap that needs such a distortion, or an order of the orbitals or charges."]}, "run_times": {"this_property": ["r²SCAN single point with band energies (10 atoms, 9×9×9 k-mesh, bands at 35 k-points, spin-polarised): 16 s on 4 vCPUs (Intel Xeon).", "r²SCAN single point with band energies, 4 runs (10 atoms, 9×9×9 k-mesh, spin-polarised): from 7 s (bands at 72 k-points) to 19 s (bands at 320 k-points) on 16 vCPUs (Intel Xeon), summing to 50 s.", "BoltzTraP2, band interpolation and Boltzmann transport, 3 runs (10 atoms, 3 bands): from 4 s (35 irreducible k-points) to 4 s (165 irreducible k-points) on 4 vCPUs (AMD EPYC), summing to 12 s.", "Together these used 15 vCPU-minutes."]}}